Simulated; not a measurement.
{"material": "amorphous SiO₂/largely crystalline HfO₂ with an oxide layer of 75% La and 25% Ac", "family": "dipole layers between amorphous silica and largely crystalline hafnia", "design": {"dopant": "Ac", "codopant": "La", "share": 75}, "added_cations_1e14_per_cm2": {"Ac": 1.81, "La": 5.44}, "method": "Learned potentials made this structure. NEP89 quenched the two films, and PET-MAD relaxed them, and then, with every mass set to 25 u, melted the middle of the stack at 5000 K, held it at 3200 K for 4.5 ps, cooled it to 1400 K in 9 ps and then to 100 K, and relaxed it. r²SCAN at 500 eV (PAW, Γ point, dipole correction) then relaxed it for up to 12 steps, towards 0.12 eV/Å. Atoms tagged 0 stayed where the potentials put them, and those tagged 2 moved as one body. The undoped stacks' and crystalline oxides' values were calculated beforehand in the DFT code, with the same PAW files. A threshold shift is the vacuum step of a blank, which is the same stack with a layer of HfO₂, less this stack's.", "check_against_measurements": "This method missed its check: for six elements, differences between mean shifts were 0.32 V off, where 0.25 was allowed and predicting no change gives 0.44. That supports a large change's direction, and not its size. The other quantities are unchecked. No measured shift was compared for Ac.", "limits": "There is no silicon channel, gate metal or fixed charge, and the layer was put at the interface by hand. The potentials have no explicit long-range electrostatics. PET-MAD's energies favour large dipoles more than r²SCAN's do, so it probably exaggerates differences between layers. The slab's free faces can set its gap. The melt's height is fixed by an assumed volume for each oxide, which the added thickness mostly repeats.", "note": "This is one small glass. Its step scatters from glass to glass by 0.6 to 1.2 V, depending on the layer, so only the mean of many is a prediction. A state's shares are as the DFT code divides it among the atoms, and another division would give other shares.", "zero_of_the_shifts": "The blank only adds HfO₂ to HfO₂, which should shift nothing, yet its vacuum step lies 0.26 ± 0.05 V from that of the stack with no layer, for an unknown cause. So the zero of these shifts is unsure by about that much, and those from the blank were mostly more negative than the measured ones.", "threshold_shift_of_all_cells_V": {"mean": -0.598, "standard_error": 0.068, "cells": 128, "mean_from_the_stack_with_no_layer": -0.333}, "r2SCAN": {"vacuum_step_hafnia_less_silica_eV": -1.419, "slab_gap_eV": 4.17, "highest_filled_state_shares": {"Si": 0.0, "O": 0.96, "Hf": 0.04, "La": 0.0, "Ac": 0.0}, "lowest_empty_state_shares": {"Si": 0.0, "O": 0.44, "Hf": 0.48, "La": 0.07, "Ac": 0.0}, "threshold_shift_V": -0.493, "largest_force_left_eV_per_angstrom": 0.09, "dopants": {"Ac": {"effective_coordination_number": 6.47, "oxygen_bond_angstrom": 2.57, "share_of_its_oxygens_on_Si": 0.53, "share_of_its_oxygens_on_Hf": 0.53}, "La": {"effective_coordination_number": 6.11, "oxygen_bond_angstrom": 2.471, "share_of_its_oxygens_on_Si": 0.7, "share_of_its_oxygens_on_Hf": 0.5}}, "Si_O_Si_bridges": 37, "oxygens_on_one_Si": 22, "O_O_bonds": 0}, "structure_from_the_learned_potentials": {"cell_angstrom": [10.5, 10.5, 30.0], "elements": "Si Si O O O O Si Si O Si Si Si O O Si O O O O O Si Si Si O Si Si O O Si Si O Si O O O O O Si Si O O O O O O O O O O O Si O Si O O O Si O O O Si O O O O O O O O Si Si O O O O O O O O Hf Hf O Hf Hf O O Hf O O Hf Hf O O O Hf O O O O O O O Hf O O Hf Hf Hf Hf O O Hf Hf O O O Hf Hf O O O O O O Hf O O Hf Hf O O O O Hf O O Hf O O O Hf O Hf O O La La La O O O O Ac La O O Ac La La O O O O O", "tags": "01010001011101111101010101100000111011110001101110110101101000011001101012222211222222211221121212121111111222211221222111212212121221111122111111111111111111111111", "positions_angstrom": [[0.085, 1.847, 6.551], [1.032, 8.095, 9.555], [5.733, 1.923, 9.214], [3.437, 1.225, 11.981], [9.48, 2.924, 5.92], [9.494, 8.159, 6.491], [8.336, 3.964, 6.547], [6.038, 8.497, 13.916], [6.788, 7.422, 6.261], [3.136, 2.769, 11.639], [6.793, 2.122, 10.465], [2.786, 6.833, 13.488], [6.843, 3.628, 5.972], [3.403, 6.7, 11.995], [4.824, 7.306, 11.475], [1.178, 6.782, 13.433], [5.938, 6.15, 11.591], [1.379, 8.694, 10.965], [8.656, 5.58, 6.442], [9.9, 9.426, 13.183], [0.212, 9.227, 6.842], [0.219, 2.363, 11.487], [4.4, 2.756, 8.818], [0.581, 0.861, 11.261], [8.275, 7.118, 6.923], [8.806, 7.094, 9.98], [2.958, 0.547, 14.744], [4.267, 8.167, 5.48], [3.259, 9.254, 6.23], [3.869, 7.798, 8.598], [1.657, 8.867, 6.119], [5.261, 3.991, 6.233], [7.665, 4.712, 13.128], [7.396, 9.199, 13.314], [0.888, 9.468, 15.185], [4.216, 2.88, 5.608], [2.326, 6.11, 17.1], [3.149, 4.044, 14.372], [7.358, 6.35, 18.825], [3.684, 3.259, 10.195], [1.594, 2.156, 6.002], [10.28, 0.24, 6.355], [2.362, 7.375, 9.026], [4.727, 7.898, 9.98], [1.595, 3.269, 11.757], [8.092, 7.309, 8.543], [8.248, 1.735, 9.791], [3.993, 3.321, 15.56], [6.747, 3.743, 10.789], [3.715, 9.208, 7.8], [7.13, 5.047, 11.635], [8.494, 8.376, 10.958], [5.203, 6.975, 6.159], [6.22, 6.223, 20.054], [8.313, 3.641, 8.127], [8.978, 7.131, 13.282], [8.682, 8.563, 12.552], [0.012, 2.103, 8.153], [10.391, 6.929, 9.739], [4.516, 6.73, 7.599], [3.172, 1.799, 6.279], [5.078, 5.465, 5.533], [3.427, 1.845, 7.89], [9.844, 2.595, 12.853], [10.078, 3.365, 10.329], [3.462, 0.288, 5.723], [4.916, 3.97, 7.845], [1.565, 3.883, 14.471], [6.424, 1.389, 11.846], [9.313, 2.744, 9.021], [1.9, 0.08, 15.877], [0.502, 9.185, 8.461], [1.119, 7.835, 19.48], [4.284, 4.386, 22.708], [1.808, 2.631, 24.465], [4.617, 6.136, 24.519], [9.866, 2.628, 24.52], [1.808, 6.133, 24.466], [5.542, 1.336, 17.647], [10.239, 7.796, 14.806], [3.174, 9.632, 22.992], [7.057, 9.634, 24.464], [5.762, 7.882, 24.094], [0.51, 4.378, 24.095], [4.284, 0.884, 22.708], [1.756, 7.883, 22.507], [0.509, 7.879, 24.094], [3.469, 5.652, 14.429], [2.558, 2.797, 18.003], [0.512, 0.879, 24.095], [8.425, 9.632, 22.992], [9.522, 2.648, 18.534], [3.639, 6.131, 20.868], [9.536, 0.88, 22.707], [2.432, 9.501, 19.137], [7.007, 7.879, 22.507], [8.39, 7.651, 19.026], [1.808, 9.631, 24.465], [8.938, 3.183, 15.895], [7.058, 6.134, 24.467], [9.963, 5.818, 15.345], [3.652, 0.694, 19.447], [4.992, 4.454, 20.596], [5.928, 9.371, 19.662], [6.562, 6.79, 17.457], [9.834, 7.866, 20.437], [2.412, 6.089, 19.043], [3.173, 6.135, 22.993], [5.759, 0.882, 24.095], [4.616, 9.632, 24.519], [7.054, 2.631, 24.464], [4.888, 7.922, 20.547], [7.805, 2.389, 17.392], [9.867, 6.13, 24.517], [1.757, 4.382, 22.509], [0.85, 1.303, 16.172], [8.423, 2.629, 22.993], [8.424, 6.13, 22.992], [4.614, 2.635, 24.52], [9.107, 9.671, 20.842], [0.916, 0.318, 19.482], [8.409, 2.67, 20.911], [9.534, 4.378, 22.708], [7.762, 0.789, 18.961], [3.174, 2.634, 22.992], [7.006, 0.881, 22.508], [5.843, 2.964, 19.585], [5.759, 4.383, 24.096], [9.6, 4.197, 20.155], [7.004, 4.383, 22.509], [3.483, 3.007, 20.882], [1.757, 0.884, 22.507], [9.535, 7.881, 22.705], [9.488, 1.119, 20.154], [6.394, 3.761, 16.796], [0.796, 4.926, 19.239], [5.705, 0.9, 19.599], [5.579, 9.524, 15.094], [4.285, 7.884, 22.706], [9.866, 9.629, 24.519], [2.13, 2.077, 19.771], [9.168, 6.07, 20.953], [4.589, 3.174, 17.52], [4.137, 4.786, 18.756], [5.153, 8.53, 12.514], [7.304, 9.3, 17.302], [7.577, 5.468, 15.465], [10.196, 4.953, 12.963], [2.62, 9.749, 17.114], [7.874, 0.791, 16.184], [6.045, 7.051, 14.618], [3.177, 8.158, 14.29], [0.631, 3.903, 16.737], [9.547, 1.046, 14.654], [8.783, 8.338, 15.962], [3.769, 7.799, 18.788], [5.111, 1.19, 13.811], [1.846, 9.977, 12.595], [4.07, 7.471, 16.297], [0.405, 2.614, 20.649], [3.848, 3.504, 12.966], [8.391, 5.76, 10.821], [8.226, 4.972, 18.694], [3.376, 9.209, 20.909]]}, "structure_after_r2SCAN": {"cell_angstrom": [10.5, 10.5, 30.0], "elements": "Si Si O O O O Si Si O Si Si Si O O Si O O O O O Si Si Si O Si Si O O Si Si O Si O O O O O Si Si O O O O O O O O O O O Si O Si O O O Si O O O Si O O O O O O O O Si Si O O O O O O O O Hf Hf O Hf Hf O O Hf O O Hf Hf O O O Hf O O O O O O O Hf O O Hf Hf Hf Hf O O Hf Hf O O O Hf Hf O O O O O O Hf O O Hf Hf O O O O Hf O O Hf O O O Hf O Hf O O La La La O O O O Ac La O O Ac La La O O O O O", "tags": "01010001011101111101010101100000111011110001101110110101101000011001101012222211222222211221121212121111111222211221222111212212121221111122111111111111111111111111", "positions_angstrom": [[0.085, 1.847, 6.551], [1.109, 8.202, 9.602], [5.733, 1.923, 9.214], [3.535, 1.621, 11.962], [9.48, 2.924, 5.92], [9.494, 8.159, 6.491], [8.336, 3.964, 6.547], [6.005, 8.922, 13.71], [6.788, 7.422, 6.261], [3.179, 3.126, 11.572], [6.799, 2.239, 10.454], [2.766, 7.236, 13.333], [6.843, 3.628, 5.972], [3.406, 6.935, 11.88], [4.86, 7.472, 11.392], [1.159, 7.178, 13.307], [5.919, 6.276, 11.537], [1.589, 8.943, 10.892], [8.656, 5.58, 6.442], [9.906, 9.7, 12.94], [0.212, 9.227, 6.842], [0.275, 2.681, 11.419], [4.4, 2.756, 8.818], [0.605, 1.17, 11.242], [8.275, 7.118, 6.923], [8.809, 7.241, 9.98], [2.963, 1.122, 14.605], [4.267, 8.167, 5.48], [3.259, 9.254, 6.23], [3.869, 7.798, 8.598], [1.657, 8.867, 6.119], [5.261, 3.991, 6.233], [7.632, 4.898, 13.053], [7.391, 9.604, 13.165], [0.959, 9.981, 14.843], [4.216, 2.88, 5.608], [2.216, 6.79, 16.855], [3.132, 4.533, 14.198], [7.268, 7.025, 18.555], [3.713, 3.472, 10.093], [1.594, 2.156, 6.002], [10.28, 0.24, 6.355], [2.362, 7.375, 9.026], [4.813, 7.983, 9.879], [1.628, 3.614, 11.616], [8.092, 7.309, 8.543], [8.262, 1.782, 9.836], [3.932, 3.807, 15.402], [6.752, 3.888, 10.67], [3.715, 9.208, 7.8], [7.105, 5.178, 11.554], [8.388, 8.563, 10.848], [5.203, 6.975, 6.159], [6.137, 6.889, 19.785], [8.313, 3.641, 8.127], [8.884, 7.472, 13.238], [8.627, 8.868, 12.415], [0.012, 2.103, 8.153], [10.421, 7.107, 9.948], [4.516, 6.73, 7.599], [3.172, 1.799, 6.279], [5.078, 5.465, 5.533], [3.427, 1.845, 7.89], [9.907, 2.976, 12.77], [10.066, 3.553, 10.219], [3.462, 0.288, 5.723], [4.916, 3.97, 7.845], [1.545, 4.407, 14.236], [6.502, 1.63, 11.903], [9.313, 2.744, 9.021], [1.842, 0.627, 15.641], [0.502, 9.185, 8.461], [1.016, 8.486, 19.231], [4.207, 5.078, 22.422], [1.73, 3.322, 24.18], [4.539, 6.827, 24.234], [9.789, 3.32, 24.235], [1.73, 6.825, 24.181], [5.438, 1.916, 17.367], [10.269, 8.283, 14.633], [3.096, 10.324, 22.707], [6.979, 10.326, 24.179], [5.684, 8.573, 23.809], [0.432, 5.069, 23.81], [4.206, 1.575, 22.423], [1.679, 8.575, 22.221], [0.432, 8.571, 23.808], [3.473, 6.128, 14.338], [2.479, 3.425, 17.811], [0.435, 1.57, 23.81], [8.347, 10.323, 22.707], [9.395, 3.29, 18.25], [3.545, 6.798, 20.604], [9.459, 1.572, 22.422], [2.328, 10.137, 18.888], [6.929, 8.571, 22.222], [8.3, 8.323, 18.744], [1.73, 10.322, 24.18], [8.846, 3.743, 15.621], [6.981, 6.826, 24.181], [9.913, 6.391, 15.305], [3.579, 1.337, 19.189], [4.894, 5.125, 20.31], [5.848, 9.996, 19.366], [6.469, 7.459, 17.195], [9.722, 8.547, 20.152], [2.286, 6.751, 18.774], [3.095, 6.826, 22.707], [5.682, 1.573, 23.809], [4.538, 10.323, 24.234], [6.977, 3.322, 24.179], [4.796, 8.579, 20.272], [7.708, 2.957, 17.041], [9.79, 6.821, 24.232], [1.679, 5.074, 22.224], [0.705, 1.763, 15.935], [8.346, 3.32, 22.708], [8.346, 6.821, 22.707], [4.536, 3.327, 24.235], [8.998, 10.35, 20.569], [0.817, 0.954, 19.236], [8.312, 3.333, 20.627], [9.457, 5.069, 22.423], [7.69, 1.398, 18.614], [3.096, 3.326, 22.707], [6.929, 1.573, 22.223], [5.682, 3.576, 19.331], [5.681, 5.075, 23.81], [9.488, 4.87, 19.845], [6.926, 5.075, 22.224], [3.377, 3.692, 20.621], [1.679, 1.576, 22.222], [9.457, 8.572, 22.42], [9.394, 1.79, 19.844], [6.311, 4.348, 16.584], [0.687, 5.577, 18.962], [5.628, 1.506, 19.302], [5.513, 9.946, 14.884], [4.208, 8.575, 22.42], [9.789, 10.321, 24.234], [2.043, 2.693, 19.559], [9.069, 6.752, 20.672], [4.5, 3.768, 17.346], [4.056, 5.462, 18.481], [5.201, 8.786, 12.291], [7.24, 9.906, 16.988], [7.568, 5.937, 15.236], [10.189, 5.346, 12.764], [2.525, 10.316, 16.897], [7.594, 1.411, 15.738], [6.032, 7.5, 14.444], [3.182, 8.61, 14.03], [0.54, 4.431, 16.502], [9.458, 1.291, 14.37], [8.939, 9.234, 15.731], [3.674, 8.445, 18.548], [5.215, 1.782, 13.924], [2.029, 10.361, 12.468], [4.072, 8.013, 16.105], [0.3, 3.278, 20.352], [3.864, 3.991, 12.821], [8.402, 5.912, 10.825], [8.131, 5.656, 18.415], [3.308, 9.894, 20.648]]}, "run_times": ["melt and quench of 2 cells with the learned potential PET-MAD, 64 runs (164 atoms): 1,995 to 6,386 s each on 4 vCPUs (AMD EPYC, Intel Xeon).", "r²SCAN relaxation, 128 runs (164 atoms): 280 to 3,078 s each on 16 vCPUs (AMD EPYC, Intel Xeon).", "HSE06 single point, 4 runs (164 atoms): 790 to 1,304 s each on 16 vCPUs (AMD EPYC, Intel Xeon)."]}